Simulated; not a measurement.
{"formula": "Si2(CN2)N2", "space_group": "Aea2", "property": "point defect", "of": {"defect": "interstitial Li"}, "method": {"name": "HSE06 supercell at one k-point, with the atoms relaxed from where r²SCAN left them after a search in PBEsol, and corrected for its size, with r²SCAN's changes of energy in a larger supercell of 168 atoms", "program": "VASP 6.6.1, with our DFT code for the band gap and the permittivities, and pydefect 0.10.1 for the correction", "known_error": "This sort of defect wasn't checked systematically, but donors' levels deeper than 0.1 eV were 0.3 eV from measured ones on average, and anion vacancies' 0.5 eV; those tests had no larger supercell and no relaxation in the hybrid."}, "notes": ["Charges from +1 to −3 were calculated, in a supercell of 84 atoms whose images lie 10.9 Å apart. There, at one mean-value k-point, away from Γ, VASP relaxed 30 defect structures with PBEsol, and then, with r²SCAN, the best at each charge that the defect held. A relaxation stops, often at its first step in the second functional, once it is predicted to gain under 4 meV more in the first or 8 meV in the second, and that gain is counted. One that runs out of steps may have up to 50 meV left. The size correction (after Kumagai and Oba) uses a static permittivity of 4.9 to 8.8 by axis.", "The study in r²SCAN has these doubts. A charge more negative than 0 would be unusual for this defect, and isn't counted. Its last electrons may be trapped on the host's atoms beside it. Whether a charge more negative than +1 is stable isn't known, since that turns on an energy that this method can't give. The hybrid started only from its structures, so a level beside a charge of −1 isn't settled here either.", "Only its likeliest places were calculated, so a lower one may have been missed. Only the nearest neighbours are listed, so longer bonds may be left out.", "The remaining notes are on the crystal's structure and ground state.", "The gap in r²SCAN is typically 20 to 30% too narrow, by our tests."], "caution": "Some of these results are doubtful; see the notes after them.", "structure": {"cell": {"a": 5.469, "b": 13.925, "c": 4.85}, "sites": [["Si", "8b", 0.0971, 0.2023, 0], ["C", "4a", 0, 0, 0.0489], ["N", "8b", 0.0286, 0.0856, 0.0551], ["N", "8b", 0.1257, 0.2281, 0.6543]], "relaxed_in": "r²SCAN", "starting_structure": "a calculated one from the Materials Project"}, "values": {"host_band_gap_eV": 5.79, "stable_charges": [1], "further_charges_may_be_stable": true, "transition_levels": []}, "ground_state": {"method": "r²SCAN", "program": "our DFT code", "energy_above_hull_meV_per_atom": 85, "magnetic_order": "none"}, "notes_on_the_results": {"notes": ["VASP then relaxed the perfect cell and five of the defect's structures in HSE06, on the same lattice. The perfect cell's atoms moved by up to 0.02 Å, which gained 0.03 eV, and the defect's structures were given the same moves beforehand. The valence-band top is the perfect cell's highest level, moved by r²SCAN's step from its k-point to the true top. The gap of 5.79 eV is HSE06's by our DFT code on r²SCAN's structure, plus the 0.02 eV by which relaxing widened it at the cell's k-point.", "With r²SCAN, VASP also relaxed the states that are stable or nearly so in a larger supercell, of 168 atoms whose images lie 13.9 Å apart, and corrected them likewise. That changed their energies by 0.00 eV at +1, +0.03 eV at 0, −0.02 eV at −1, 0.00 eV at −2 and 0.00 eV at −3. HSE06 wasn't run in that cell, and its energies at those charges are given the same changes.", "As the Fermi level rises through the gap, the defect's charge seems to go from +1 to −1, then −2, then −3. (+1/−1) isn't settled, and came out 4.03 eV above the valence-band top and 1.76 eV below the conduction-band bottom. It takes more than one electron at once (negative U), and there the charge 0 lies 0.24 eV higher. (−1/−2) isn't settled, and came out 5.42 eV above the valence-band top and 0.37 eV below the conduction-band bottom. (−2/−3) isn't settled, and came out 5.67 eV above the valence-band top and 0.13 eV below the conduction-band bottom.", "Counting from the valence-band top, the study from r²SCAN's energies, in HSE06's gap of 5.77 eV on r²SCAN's structure, has (+1/−1) at 4.03 eV; (−1/−2) at 5.32 eV; (−2/−3) at 5.72 eV. Not all of that study's levels are settled.", "At a charge of +1, it has 4 N at 2.17 to 2.20 Å and 1 C at 2.65 Å. At a charge of −1, it has 4 N at 2.00 to 2.23 Å and 2 C at 2.26 to 2.34 Å, and 2 C atoms have moved 0.9 to 1.1 Å off their sites. At a charge of −2, with one unpaired electron and 82% of the atoms' spin on one C and two N, it has 2 N at 1.93 to 2.07 Å and 2 C at 2.21 to 2.26 Å, and 2 C atoms have moved 1.0 Å off their sites. At a charge of −3, it has 2 N at 1.94 to 2.04 Å and 2 C at 2.05 to 2.21 Å, and 2 C atoms have moved 0.9 to 1.1 Å off their sites.", "The defect's own relaxation in HSE06 gained 0.04 eV at +1, 0.03 eV at 0, 0.02 eV at −1, 0.02 eV at −2 and 0.09 eV at −3.", "The following capture's numbers are only for information, and aren't settled, since one of its two states isn't counted as stable. At a charge of −1 the defect can capture a hole from the valence-band top, which frees 3.80 eV. The atoms then move, by 6.5 amu^½ Å in mass-weighted distance, and give 2.59 eV to phonons, so the emission peaks at 1.21 eV. Of that relaxation, 0.25 eV is the correction for the cell's size, mostly for the ions' polarisation beyond it. The motion and its forces are only those within the cell. By the forces that set off that motion, the phonons' mean energy is 50 meV, and so the Huang–Rhys factor is 52. That makes the band 0.85 eV wide at half its height in the cold, and 0.98 eV at 300 K. The two states' parabolas cross 0.14 eV up, which is the classical barrier to capture without light. Any error in HSE06's gap passes into these energies. This capture is at the level (0/−1), 3.80 eV above the valence-band top and 2.00 eV below the conduction-band bottom. That isn't among the levels above, since the state at a charge of 0 misses being stable by 0.24 eV where it comes nearest. In that state, with one unpaired electron and 61% of the atoms' spin on one C, it has 4 N at 2.01 to 2.35 Å.", "That near the conduction-band bottom, and at so high a charge, (−2/−3) may not lie in the gap at all, given the error of the correction for the cell's size.", "HSE06 often makes so wide a gap too narrow, by a few tenths of an eV or, in the widest, by over 2 eV, so levels may lie further from one edge or both than is given, and one just inside the true gap may be missed."]}, "run_times": {"this_property": ["Our DFT code, r²SCAN single point (14 atoms, 75 k-points): 8 s on 4 vCPUs (AMD EPYC).", "Our DFT code, HSE06 single point with band energies (14 atoms, 36 k-points, bands at 5 k-points): 26 s on 16 vCPUs (AMD EPYC).", "Our DFT code, r²SCAN single point with band energies (14 atoms, 144 k-points, bands at 4 k-points): 12 s on 4 vCPUs (AMD EPYC).", "Our DFT code, r²SCAN DFPT Γ-point phonons, permittivity and Born charges with their ground state (14 atoms, 75 k-points, 75-point k-mesh for the density and further k-points of its own for the field's response): 12 s on 16 vCPUs (AMD EPYC).", "pydefect, finite-size charge corrections, 39 runs: 1 to 4 s each on 4 vCPUs, summing to 86 s.", "Its runs, timed or not, include those on the perfect crystal, and the semilocal search for the defect's structures."]}}